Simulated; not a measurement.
{"formula": "VCr5Ge2", "space_group": "P-4m2", "property": "a calculation that gave no result", "of": {"calculation": "magnetocrystalline anisotropy", "settings": {"functional": "r2SCAN", "self-consistent": false}}, "method": {"name": "magnetocrystalline anisotropy, for the crystal as relaxed in r²SCAN", "program": "dft"}, "notes": ["The remaining notes are on the crystal's structure and ground state.", "r²SCAN puts the magnetic metals Cr, Fe and Co too low in energy beside many of their compounds, so one that has been made can seem unstable, most of all where that element is among its competing phases.", "r²SCAN can give a metal moments that are too large, or that the real one lacks, and can choose the wrong order."], "structure": {"cell": {"a": 4.582, "c": 4.571}, "sites": [["V", "1a", 0, 0, 0], ["Cr", "1d", 0, 0, 0.5], ["Cr", "4k", 0.2522, 0.5, 0.2476], ["Ge", "2g", 0, 0.5, 0.7456]], "relaxed_in": "r²SCAN", "starting_structure": "a calculated one from the Open Quantum Materials Database"}, "ground_state": {"method": "r²SCAN", "program": "dft", "energy_above_hull_meV_per_atom": 71, "magnetic_order": "ferrimagnetic"}, "notes_on_the_results": {"notes": ["The anisotropy is not settled, since the spins' response to spin–orbit coupling comes out unstable. An unstable response may be the method's fault, or the calculated collinear order may be no minimum."]}, "run_times": {"this_calculation": ["r²SCAN single point with force-theorem magnetic anisotropy, stopped by an error, 3 runs (8 atoms, 432 k-points, spin-polarised): 43 to 77 s each on 16 vCPUs (AMD EPYC), summing to 2.8 min."]}}